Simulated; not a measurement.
{"formula": "CsCu2NiBr8", "space_group": "C2/m", "property": "magnetic ground state among collinear orders", "method": {"name": "r²SCAN+U+rVV10 (U = 2.4 eV on Ni)", "program": "dft", "known_error": "On oxides and halides with a U in our tests, it told rightly whether a magnet has a net moment or is an antiferromagnet in 158 of 184, missed measured ordered moments by 0.3 μB on average, and gave an order to 10 of 11 that really have none. Its competing phases and elements may have used any of our builds. Put on one zero, their energies agreed within 0.13 meV per atom in nine of ten, but about one magnetic run in fifty ended in another state."}, "notes": ["The moments are spins alone, and a site's is that within a sphere whose radius is about 0.4 of its atom's shortest bond.", "A label such as Br1 counts that element's sites, in the structure's order.", "Moments that are too large can reverse the polarisation's sign, as they do in iron.", "r²SCAN binds monovalent Cu in halides too weakly against divalent Cu and the metal, by 0.3 to 0.5 eV for each Cu atom in our tests against measurement. So it makes the real CuCl, CuBr and CuI unstable, and halides with less Cu too stable."], "caution": "Some of these results are doubtful; see the notes after them.", "values": {"magnetic_order": "ferrimagnetic", "kind_of_order_is_decided_in_this_method": false, "net_moment_μB_per_formula_unit": 0.87, "magnetisation_T": 0.027, "site_moments_μB": {"Cu": 0.53, "Ni": -1.53, "Br1": 0.1, "Br2": 0.12, "Br3": 0.11}, "spin_polarisation_at_fermi_level_percent": -55, "list_of_orders": [{"order": "parallel spins on Ni with Cu opposed", "energy_meV_per_magnetic_atom": 0}, {"order": "spins opposed in none of the Ni–Ni pairs at 6.22 Å, none at 7.09 Å and all at 10.20 Å", "energy_meV_per_magnetic_atom": 1.1}, {"order": "spins opposed in half of the Ni–Ni pairs at 6.22 Å, none at 7.09 Å and all at 10.20 Å", "energy_meV_per_magnetic_atom": 17.2}, {"order": "spins opposed in half of the Ni–Ni pairs at 6.22 Å, all at 7.09 Å and all at 10.20 Å", "energy_meV_per_magnetic_atom": 25}, {"order": "spins opposed in all of the Ni–Ni pairs at 6.22 Å, none at 7.09 Å and all at 10.20 Å", "energy_meV_per_magnetic_atom": 36}]}, "structure": {"cell": {"a": 10.226, "b": 7.093, "c": 10.202, "beta": 84.71}, "sites": [["Cs", "2a", 0, 0, 0], ["Cu", "4i", 0.367, 0, 0.3015], ["Ni", "2c", 0, 0, 0.5], ["Br", "4i", 0.2457, 0, 0.5058], ["Br", "4i", 0.3342, 0, 0.0812], ["Br", "8j", -0.0155, 0.2377, 0.6855]], "relaxed_in": "r²SCAN+U+rVV10 (U = 2.4 eV on Ni)", "starting_structure": "a calculated one from the Alexandria database"}, "ground_state": {"method": "r²SCAN+U+rVV10", "program": "dft", "energy_above_hull_meV_per_atom": 130}, "notes_on_the_results": {"notes": ["By their coarse meshes of k-points, the list's energies can be several meV off.", "The polarisation is averaged over about 0.1 eV, and is negative since it favours the minority spin.", "The magnetic order is undecided, since the lowest states are too close to rank with confidence. One of them has opposed spins and no net moment, and the values are for another. Spins are opposed in all of the Cu–Ni pairs at 4.10 Å and in all at 4.36 Å.", "This is the lowest state found from 21 collinear starts. The list's distances and energies, per Cu or Ni atom, are from rougher runs with fewer k-points, on the structure relaxed from parallel spins. With the full k-points, and relaxed only where that promised a gain, the best other state whose large spins aren't parallel lies 0.8 meV per Cu or Ni atom higher. The list leaves out further states, from +27 up.", "The electrons with a U may settle in several states, and this is the lowest that a search found in this cell. A run that starts from free atoms' orbitals, with high parallel spins, ends instead in another metallic state. That lies 27 meV per atom above the lowest state that a search of the orbitals finds, with both on a starting guess that a learned potential had relaxed and DFT hadn't.", "It isn't a half-metal: the majority spin has a gap of 2.04 eV, but the Fermi level lies 0.09 eV below it.", "The crystal comes out as a metal with its U, which suits insulators: a U favours moments, and an order of charges or orbitals that would open a gap can be missed."]}}